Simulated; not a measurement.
{"formula": "Ba3Sb2O6", "space_group": "P-1", "property": "electric field gradients and quadrupole couplings", "method": {"name": "r²SCAN", "program": "dft", "known_error": "In our tests on 74 crystals, 83 quadrupole couplings of various elements lay typically 10% from the measured ones, and within 25% four times in five, though small ones can be far off."}, "notes": ["The gradients are for atoms at rest. Vzz is the tensor's principal value of largest size. A coupling is the size of eQVzz/h, for the isotope's tabulated quadrupole moment Q (Stone, IAEA, INDC(NDS)-0833, 2021). A site's number counts its element's sites in the structure's order.", "Spin–orbit coupling is left out, which can move the gradients at and beside Sb. In our tests it moved some heavy elements' by next to nothing, and Bi's in Bi₂Se₃ by over half.", "The remaining notes are on the crystal's structure and ground state.", "The gap in r²SCAN is typically 20 to 30% too narrow, by our tests."], "caution": "Some of these results are doubtful; see the notes after them.", "structure": {"cell": {"a": 6.166, "b": 9.799, "c": 12.159, "alpha": 105.02, "beta": 90.39, "gamma": 107.98}, "sites": [["Ba", "1a", 0, 0, 0], ["Ba", "2i", 0.1498, 0.2753, 0.7886], ["Ba", "2i", 0.2201, 0.3971, 0.2041], ["Ba", "2i", 0.3893, 0.7895, 0.4392], ["Ba", "2i", 0.4866, 0.966, 0.7996], ["Sb", "2i", 0.0453, 0.0986, 0.3777], ["Sb", "2i", 0.2387, 0.4956, 0.583], ["Sb", "2i", 0.3167, 0.6644, 0.9936], ["O", "2i", 0.0102, 0.5654, 0.3223], ["O", "2i", 0.0276, 0.1108, 0.22], ["O", "2i", 0.0664, 0.7487, 0.012], ["O", "2i", 0.2056, 0.9514, 0.3455], ["O", "2i", 0.2663, 0.0384, 0.6386], ["O", "2i", 0.3776, 0.7082, 0.6556], ["O", "2i", 0.3907, 0.68, 0.1516], ["O", "2i", 0.4353, 0.4184, 0.6584], ["O", "2i", 0.4365, 0.1616, 0.0205]], "relaxed_in": "r²SCAN", "starting_structure": "a measured one from the Crystallography Open Database"}, "values": {"sites": {"Ba1": {"Vzz_1e21_V_per_m2": -9.13, "asymmetry": 0.56, "isotope": "137Ba", "quadrupole_coupling_size_MHz": 52.1, "highest_NQR_line_MHz": 27.4}, "Ba2": {"Vzz_1e21_V_per_m2": -8.17, "asymmetry": 0.9, "isotope": "137Ba", "quadrupole_coupling_size_MHz": 46.6, "highest_NQR_line_MHz": 26.3}, "Ba3": {"Vzz_1e21_V_per_m2": -16.8, "asymmetry": 0.4, "isotope": "137Ba", "quadrupole_coupling_size_MHz": 95.9, "highest_NQR_line_MHz": 49.2}, "Ba4": {"Vzz_1e21_V_per_m2": -7.17, "asymmetry": 0.83, "isotope": "137Ba", "quadrupole_coupling_size_MHz": 40.9, "highest_NQR_line_MHz": 22.7}, "Ba5": {"Vzz_1e21_V_per_m2": 10.6, "asymmetry": 0.65, "isotope": "137Ba", "quadrupole_coupling_size_MHz": 60.5, "highest_NQR_line_MHz": 32.3}, "Sb1": {"Vzz_1e21_V_per_m2": -34.2, "asymmetry": 0.11, "Vzz_axis": "at 59° to its shortest bond (to O)", "isotope": "121Sb", "quadrupole_coupling_size_MHz": 449, "highest_NQR_line_MHz": 134}, "Sb2": {"Vzz_1e21_V_per_m2": -31.4, "asymmetry": 0.29, "Vzz_axis": "at 57° to its shortest bond (to O)", "isotope": "121Sb", "quadrupole_coupling_size_MHz": 413, "highest_NQR_line_MHz": 122}, "Sb3": {"Vzz_1e21_V_per_m2": -30.9, "asymmetry": 0.12, "Vzz_axis": "at 55° to its shortest bond (to O)", "isotope": "121Sb", "quadrupole_coupling_size_MHz": 406, "highest_NQR_line_MHz": 121}, "O1": {"Vzz_1e21_V_per_m2": 7.01, "asymmetry": 0.2, "isotope": "17O", "quadrupole_coupling_size_MHz": 4.34, "highest_NQR_line_MHz": 1.29}, "O2": {"Vzz_1e21_V_per_m2": 6.64, "asymmetry": 0.22, "isotope": "17O", "quadrupole_coupling_size_MHz": 4.11, "highest_NQR_line_MHz": 1.22}, "O3": {"Vzz_1e21_V_per_m2": 7.05, "asymmetry": 0.1, "isotope": "17O", "quadrupole_coupling_size_MHz": 4.36, "highest_NQR_line_MHz": 1.31}, "O4": {"Vzz_1e21_V_per_m2": 7.35, "asymmetry": 0.11, "isotope": "17O", "quadrupole_coupling_size_MHz": 4.55, "highest_NQR_line_MHz": 1.36}, "O5": {"Vzz_1e21_V_per_m2": 6.98, "asymmetry": 0.19, "isotope": "17O", "quadrupole_coupling_size_MHz": 4.32, "highest_NQR_line_MHz": 1.29}, "O6": {"Vzz_1e21_V_per_m2": 6.36, "asymmetry": 0.29, "isotope": "17O", "quadrupole_coupling_size_MHz": 3.94, "highest_NQR_line_MHz": 1.16}, "O7": {"Vzz_1e21_V_per_m2": 7.4, "asymmetry": 0.05, "isotope": "17O", "quadrupole_coupling_size_MHz": 4.58, "highest_NQR_line_MHz": 1.37}, "O8": {"Vzz_1e21_V_per_m2": 7.08, "asymmetry": 0.06, "isotope": "17O", "quadrupole_coupling_size_MHz": 4.38, "highest_NQR_line_MHz": 1.31}, "O9": {"Vzz_1e21_V_per_m2": 6.93, "asymmetry": 0.05, "isotope": "17O", "quadrupole_coupling_size_MHz": 4.29, "highest_NQR_line_MHz": 1.29}}}, "ground_state": {"method": "r²SCAN", "program": "dft", "energy_above_hull_meV_per_atom": 0, "magnetic_order": "none"}, "notes_on_the_results": {"notes": ["By Löwdin's projections, Sb1's p orbital along the axis of Vzz holds 0.96 electrons, and the two across it 0.57 each on average; Sb2's p orbital along the axis of Vzz holds 0.94 electrons, and the two across it 0.59 each on average; Sb3's p orbital along the axis of Vzz holds 0.96 electrons, and the two across it 0.59 each on average. These counts move charge from anions to cations, so they compare only between sites with like neighbours, and to about 0.03 electron. In our tests such counts followed large changes of a gradient, but not always those of about 10%.", "Where the asymmetry is near 1, Vzz's sign and axis say little."]}, "run_times": {"this_property": ["r²SCAN single point with electric field gradients (33 atoms, 72 k-points): 24 s on 16 vCPUs (AMD EPYC).", "r²SCAN single point (33 atoms, 72 k-points): 43 s on 16 vCPUs (AMD EPYC).", "Together these used 18 vCPU-minutes."]}}